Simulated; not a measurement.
{"formula": "Li3HTe", "space_group": "Pm-3m", "property": "band gap", "method": {"name": "HSE06, without phonons or spin–orbit coupling, but for the values that name the coupling", "program": "dft", "known_error": "In our tests on 150 semiconductors to which it gave 1 to 4 eV, HSE06 missed the measured gap by 0.3 eV on average, and was up to about 1 eV too narrow in ionic ones."}, "notes": ["The change that spin–orbit coupling makes to the gap is from HSE06 made self-consistent with it."], "structure": {"cell": {"a": 4.196}, "sites": [["Li", "3c", 0, 0.5, 0.5], ["H", "1b", 0.5, 0.5, 0.5], ["Te", "1a", 0, 0, 0]], "relaxed_in": "r²SCAN", "starting_structure": "a calculated one from the Alexandria database"}, "values": {"band_gap_eV": 3.62, "gap_type": "indirect", "valence_top_at": "M", "conduction_bottom_at": "R", "least_direct_gap_eV": 4.54, "least_direct_gap_at": "M", "band_gap_with_spin_orbit_eV": 3.62, "least_direct_gap_with_spin_orbit_eV": 4.54}, "ground_state": {"method": "r²SCAN", "program": "dft", "energy_above_hull_meV_per_atom": 29, "band_gap_eV": 3.42, "band_gap_with_spin_orbit_eV": 3.4, "magnetic_order": "none"}, "run_times": {"this_property": ["HSE06 single point with band energies, 2 runs (5 atoms): 4 s (54 k-points, bands at 1 k-point) and 7 s (5×5×5 k-mesh, bands at 7 k-points) on 16 vCPUs (AMD EPYC).", "HSE06+SOC single point with band energies (5 atoms, 54 k-points, bands at 1 k-point): 10 s on 16 vCPUs (AMD EPYC).", "Together these used 5.6 vCPU-minutes."]}}